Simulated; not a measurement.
{"formula": "Rb3NpSe4", "space_group": "P2/c", "property": "refractive index and optical absorption", "method": {"name": "r²SCAN+rVV10 by independent particles, moved to HSE06's gap, without excitons, local fields, phonons or spin–orbit coupling", "program": "dft", "known_error": "We have no test on magnets, and in our tests on 54 other crystals with direct gaps over 1.2 eV, it missed the refractive index measured below the gap by 3% on average."}, "notes": ["In a magnet one shift for all transitions is crude, and those within an ion's own shell, which colour many such crystals, are missing. With Np, spin–orbit coupling could lower the edge by anything from almost nothing to about 1.2 eV, and no value from this spectrum is corrected for that. If p, d or f levels of Np form a band edge, spin–orbit coupling mixes them, which can brighten a weak or forbidden transition, though not one that parity forbids, and can shrink the spread between polarisations. r²SCAN+rVV10 misplaces the f levels of Np, so the transitions from or to them are unreliable.", "Spin–orbit coupling, which is left out, splits a partly filled f shell, and may change the gap and this spectrum markedly.", "The onsets share the error of HSE06's gap. We have no test on such magnets, and in our tests on four magnetic dioxides of actinides HSE06 missed the measured gap by 0.3 eV on average.", "The remaining notes are on the crystal's structure and ground state.", "A partly filled 5f shell has several states in r²SCAN, and a calculation can end in one that is up to 0.1 eV per atom above the lowest, with another gap and another ranking of the magnetic orders.", "The ground state's moments on neptunium are the spins alone, without the orbital moments that spin–orbit coupling brings. The real moments on neptunium, and their order, may be quite different, or they may vanish.", "r²SCAN puts the filled 5f levels of neptunium too high and the empty ones too low, so the real gap may be much wider than r²SCAN's.", "r²SCAN+rVV10 can choose the wrong magnetic order, or give one to a crystal that really has none."], "caution": "Some of these results are doubtful; see the notes after them.", "structure": {"cell": {"a": 8.353, "b": 9.355, "c": 7.5, "beta": 109.37}, "sites": [["Rb", "2e", 0, 0.1079, 0.25], ["Rb", "2e", 0, 0.6098, 0.25], ["Rb", "2f", 0.5, 0.3895, 0.25], ["Np", "2f", 0.5, 0.8843, 0.25], ["Se", "4g", 0.283, 0.3168, 0.5479], ["Se", "4g", 0.3144, 0.1007, 1.0012]], "relaxed_in": "r²SCAN+rVV10", "starting_structure": "a calculated one from the Alexandria database"}, "values": {"refractive_index_at_long_wavelengths": 2.71, "electronic_permittivity": 7.36, "refractive_index_at_589_nm": 1.93, "refractive_index_at_589_nm_by_polarisation": {"at 9° from c": 1.7, "along b": 1.79, "nearly perpendicular to the bc plane": 2.3}, "birefringence_at_long_wavelengths": 0.762, "birefringence_at_589_nm": 0.596, "abbe_number": null, "onset_of_direct_absorption_at_1_per_μm_eV": 1.07, "onset_above_band_gap_eV": 0.08, "onset_of_direct_absorption_at_10_per_μm_eV": 1.13, "direct_absorption_at_589_nm_per_μm": 12, "efficiency_of_an_ideal_solar_cell_0.5_μm_thick_by_direct_absorption_percent": 28.6}, "ground_state": {"method": "r²SCAN+rVV10", "program": "dft", "energy_above_hull_meV_per_atom": 57, "magnetic_order": "antiferromagnetic"}, "notes_on_the_results": {"notes": ["Every transition is moved up by 0.31 eV, which makes the least direct gap 1.07 eV, as in HSE06. The band gap in HSE06 is 0.98 eV, and without phonons nothing is absorbed between the two.", "The transition across r²SCAN+rVV10's least direct gap is weak: its Kane energy 2|p|²/m is 0.06 eV, as a mean over polarisations. No transition at that point up to 3.0 eV higher has a mean Kane energy of 1 eV. But absorption is strong just above that gap, so the transition across the least direct gap doesn't describe the edge.", "Some polarisation reaches 1 per μm at 1.07 eV, and at 1.33 eV all of them do, a spread of 0.26 eV. The first polarisation lies along b and the last nearly perpendicular to the bc plane, 90° apart.", "Up to 8 eV, the mean ε₂, smoothed by 0.1 eV, has peaks of 8.8 at 1.2 eV, 3.8 at 2.7 eV and 3.9 at 5.6 eV.", "Light of 589 nm lies above the direct gap, so the index there is the real part of a complex one, which we haven't tested and which can change fast with the wavelength. The mean index rises by 0.3654 from 656 to 486 nm, for an Abbe number of 2.6, which doesn't count, since the crystal absorbs at or near those wavelengths.", "Sunlight (AM1.5G) offers 49.2 mA/cm² above the band gap of 0.98 eV, of which a film 500 nm thick on a mirror, with no reflection at its front, absorbs 45.0 by direct transitions. With only the radiative loss of a perfect absorber with that gap, a film's efficiency would be 28.6%."]}, "run_times": {"this_property": ["HSE06 single point with band energies, 2 runs (32 atoms, 4 k-points, bands at 6 k-points, spin-polarised): 24 to 25 min each on 32 vCPUs (Intel Xeon).", "PBEsol+U single point, 2 runs (32 atoms, 3 k-points, spin-polarised): 50 s to 1.8 min each on 4 vCPUs (Intel Xeon).", "PBEsol+U search for the lowest filling of the orbitals (32 atoms, 3 k-points, spin-polarised, light settings): 1.8 min on 4 vCPUs (Intel Xeon).", "r²SCAN+rVV10 single point with independent-particle optics, 2 runs (32 atoms, 36 k-points, spin-polarised): 5.1 min (1 k-point for the optics, 101 empty bands) and 2.0 h (236 empty bands, k·p interpolation between the k-points) on 16 vCPUs (Intel Xeon).", "Together these used 61 vCPU-hours."]}}